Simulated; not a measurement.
{"formula": "VCrIr2", "space_group": "P4/mmm", "property": "magnetic moments under pressure", "method": {"name": "r²SCAN, from cells of slightly less and more volume with the shape and atoms relaxed, at 0 K", "program": "dft", "known_error": "In our tests of r²SCAN on three strongly magnetic metals, the net moment's fall with pressure was within 12% of the measured one in two of them, but three times too small in YFe₂, and in 29 crystals whose d ln m/d ln V was 1 or more, another meta-GGA found no magnetic order in half, and typically differed by a factor of two in the rest."}, "notes": ["The values leave out spin–orbit coupling.", "The remaining notes are on the crystal's structure and ground state.", "r²SCAN puts the magnetic metals Cr, Fe and Co too low in energy beside many of their compounds, so one that has been made can seem unstable, most of all where that element is among its competing phases.", "r²SCAN can give a metal moments that are too large, or that the real one lacks, and can choose the wrong order."], "structure": {"cell": {"a": 3.884, "c": 3.609}, "sites": [["V", "1a", 0, 0, 0], ["Cr", "1c", 0.5, 0.5, 0], ["Ir", "2e", 0, 0.5, 0.5]], "relaxed_in": "r²SCAN", "starting_structure": "a calculated one from the Alexandria database"}, "values": {"log_moment_slope_with_log_volume": 1.66, "hydrostatic_bulk_modulus_GPa": 265}, "ground_state": {"method": "r²SCAN", "program": "dft", "energy_above_hull_meV_per_atom": 18, "magnetic_order": "antiferromagnetic"}, "notes_on_the_results": {"notes": ["With 2% less and more volume (steps of 0.02 in ln V), and the shape and atoms relaxed, in the same magnetic order, the pressure changes by +5.54 and −5.05 GPa, which is a bulk modulus of 265 GPa. Each 1% of volume changes a by 0.36% and c by 0.27%.", "The integral of the spin density's size, which is 0.80 μB per atom, changes by −3.39% when squeezed and by +3.23% when stretched, so d ln m/d ln V is 1.66."]}, "run_times": {"this_property": ["r²SCAN relaxation in a fixed cell, 5 runs (8 atoms, 10×10×10 k-mesh, spin-polarised, 1 step): 13 to 22 s each on 16 vCPUs, summing to 79 s."]}}